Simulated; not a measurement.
{"material": "amorphous ScYO₃ on GaN", "family": "amorphous insulators on GaN and silicon carbide", "design": {"channel": "GaN", "host": "Y", "guest": "Sc", "share": 0.5, "nitrogen": 0}, "what": "one periodic stack of partly crystallised ScYO₃ and GaN(0001), with two interfaces", "formula": "Ga120Sc21Y21H18N120O72", "method": "Quenched from the melt with the learned potential PET-MAD, and partly relaxed in r²SCAN with the channel's inner planes held. The barriers use this stack's line-up, HSE06 edges for the channel, and dielectric-dependent PBE0 edges for the vibrating glass. The channel is two mirrored halves, whose backs are capped with hydrogen and face each other across a gap.", "check_against_measurements": {"summary": "Barriers for holes were compared with 18 photoemission values from three groups, mostly of simple oxides on GaN. A change of insulator within one group's values was 0.63 eV off, against 1.03 eV for predicting no change, but among the metal oxides alone it was hardly better than predicting no change. Barriers for electrons failed the same check (1.6 eV off, no better than no change), and oxynitrides, the interface's own dipole and the other properties are unchecked.", "properties": {"barrier for holes": {"bar": "missed, with an error in a change of 0.63 eV, where 0.5 was allowed and predicting no change gives 1.03", "least_change_taken_as_resolved": "0.65 eV"}}, "failed": {"barrier for electrons": "an error in a change of 1.63 eV, against a bar of 0.50 and 1.60 for predicting no change"}}, "known_limit": "Against 12 measured cases on GaN and SiC, ten of this method's conduction edges were within about 0.8 eV, as often high as low. MgO's was about 3 eV too low, and that of an oxide of Al and Ti 1.5 eV too high. So a change in the barrier for electrons between insulators was no better than predicting none.", "caveats": ["By our own rule, a cell is partly crystallised if its cations' strongest Bragg peak is over half a perfect crystal's. Glassy ones have 0.15 to 0.4 of it, and some lie between.", "The hybrid's gaps of these glasses can miss those of real films by about 2 eV either way. Silica's is 9.9 eV against a measured 8.9 (Afanas'ev and Stesmans, 2000), and MgO's barriers on GaN are 2.3 eV for holes and 0.1 for electrons, against a measured 1.2 and 2.8 (Supardan and colleagues, 2019)."], "quench_ps": 13.8, "partly_crystallised": true, "strongest_bragg_peak_of_the_cations": 0.502, "barriers_ev": {"electrons": 1.499, "holes": 1.227}, "r2scan_gap_at_one_k_point_ev": 2.427, "largest_force_left_ev_angstrom": 0.054, "structure_from_learned_potential": {"lattice_angstrom": [[9.567, 5.524, 0.0], [-9.567, 5.524, 0.0], [0.0, 0.0, 45.125]], "sites_fractional": [["Ga", 0.0032, 0.5018, 0.6218], ["Ga", 0.1656, 0.8367, 0.6211], ["Ga", 0.9957, 0.9988, 0.6213], ["Ga", 0.1698, 0.3369, 0.6201], ["Ga", 0.3348, 0.6716, 0.6205], ["Ga", 0.3437, 0.1673, 0.62], ["Ga", 0.5017, 0.5, 0.6212], ["Ga", 0.6654, 0.8276, 0.6221], ["Ga", 0.5063, 0.0036, 0.6237], ["Ga", 0.6715, 0.3376, 0.6233], ["Ga", 0.8342, 0.6665, 0.6219], ["Ga", 0.8369, 0.1711, 0.6218], ["N", 0.1669, 0.6697, 0.6075], ["N", 0.3376, 0.9978, 0.6073], ["N", 0.17, 0.1665, 0.6088], ["N", 0.3359, 0.5037, 0.6072], ["N", 0.5039, 0.8371, 0.608], ["N", 0.5061, 0.3368, 0.6071], ["N", 0.6688, 0.665, 0.6071], ["N", 0.8303, 0.9997, 0.6078], ["N", 0.6691, 0.1701, 0.6084], ["N", 0.8364, 0.5019, 0.6078], ["N", 0.9983, 0.834, 0.6072], ["N", 0.0033, 0.3355, 0.6069], ["Ga", 0.1663, 0.6668, 0.5642], ["Ga", 0.3342, 0.9991, 0.5642], ["Ga", 0.167, 0.1663, 0.5645], ["Ga", 0.334, 0.5007, 0.5639], ["Ga", 0.501, 0.8346, 0.5646], ["Ga", 0.5016, 0.3343, 0.5641], ["Ga", 0.6672, 0.6666, 0.5641], ["Ga", 0.8325, 0.9998, 0.5645], ["Ga", 0.6666, 0.1671, 0.5648], ["Ga", 0.8333, 0.4999, 0.5645], ["Ga", 0.9995, 0.833, 0.5641], ["Ga", 1.0, 0.3335, 0.5639], ["N", 0.0, 0.5, 0.55], ["N", 0.1667, 0.8333, 0.55], ["N", 0.0, 0.0, 0.55], ["N", 0.1667, 0.3333, 0.55], ["N", 0.3333, 0.6667, 0.55], ["N", 0.3333, 0.1667, 0.55], ["N", 0.5, 0.5, 0.55], ["N", 0.6667, 0.8333, 0.55], ["N", 0.5, 0.0, 0.55], ["N", 0.6667, 0.3333, 0.55], ["N", 0.8333, 0.6667, 0.55], ["N", 0.8333, 0.1667, 0.55], ["Ga", 0.0, 0.5, 0.5067], ["Ga", 0.1667, 0.8333, 0.5067], ["Ga", 0.0, 0.0, 0.5067], ["Ga", 0.1667, 0.3333, 0.5067], ["Ga", 0.3333, 0.6667, 0.5067], ["Ga", 0.3333, 0.1667, 0.5067], ["Ga", 0.5, 0.5, 0.5067], ["Ga", 0.6667, 0.8333, 0.5067], ["Ga", 0.5, 0.0, 0.5067], ["Ga", 0.6667, 0.3333, 0.5067], ["Ga", 0.8333, 0.6667, 0.5067], ["Ga", 0.8333, 0.1667, 0.5067], ["N", 0.1667, 0.6667, 0.4925], ["N", 0.3333, 1.0, 0.4925], ["N", 0.1667, 0.1667, 0.4925], ["N", 0.3333, 0.5, 0.4925], ["N", 0.5, 0.8333, 0.4925], ["N", 0.5, 0.3333, 0.4925], ["N", 0.6667, 0.6667, 0.4925], ["N", 0.8333, 1.0, 0.4925], ["N", 0.6667, 0.1667, 0.4925], ["N", 0.8333, 0.5, 0.4925], ["N", 0.0, 0.8333, 0.4925], ["N", 1.0, 0.3333, 0.4925], ["Ga", 0.1667, 0.6667, 0.4491], ["Ga", 0.3333, 1.0, 0.4491], ["Ga", 0.1667, 0.1667, 0.4491], ["Ga", 0.3333, 0.5, 0.4491], ["Ga", 0.5, 0.8333, 0.4491], ["Ga", 0.5, 0.3333, 0.4491], ["Ga", 0.6667, 0.6667, 0.4491], ["Ga", 0.8333, 1.0, 0.4491], ["Ga", 0.6667, 0.1667, 0.4491], ["Ga", 0.8333, 0.5, 0.4491], ["Ga", 0.0, 0.8333, 0.4491], ["Ga", 1.0, 0.3333, 0.4491], ["N", 0.0, 0.5, 0.4349], ["N", 0.1667, 0.8333, 0.4349], ["N", 0.0, 0.0, 0.4349], ["N", 0.1667, 0.3333, 0.4349], ["N", 0.3333, 0.6667, 0.4349], ["N", 0.3333, 0.1667, 0.4349], ["N", 0.5, 0.5, 0.4349], ["N", 0.6667, 0.8333, 0.4349], ["N", 0.5, 0.0, 0.4349], ["N", 0.6667, 0.3333, 0.4349], ["N", 0.8333, 0.6667, 0.4349], ["N", 0.8333, 0.1667, 0.4349], ["Ga", 0.0, 0.5, 0.3916], ["Ga", 0.1667, 0.8333, 0.3916], ["Ga", 0.0, 0.0, 0.3916], ["Ga", 0.1667, 0.3333, 0.3916], ["Ga", 0.3333, 0.6667, 0.3916], ["Ga", 0.3333, 0.1667, 0.3916], ["Ga", 0.5, 0.5, 0.3916], ["Ga", 0.6667, 0.8333, 0.3916], ["Ga", 0.5, 0.0, 0.3916], ["Ga", 0.6667, 0.3333, 0.3916], ["Ga", 0.8333, 0.6667, 0.3916], ["Ga", 0.8333, 0.1667, 0.3916], ["N", 0.1667, 0.6667, 0.3774], ["N", 0.3333, 1.0, 0.3774], ["N", 0.1667, 0.1667, 0.3774], ["N", 0.3333, 0.5, 0.3774], ["N", 0.5, 0.8333, 0.3774], ["N", 0.5, 0.3333, 0.3774], ["N", 0.6667, 0.6667, 0.3774], ["N", 0.8333, 1.0, 0.3774], ["N", 0.6667, 0.1667, 0.3774], ["N", 0.8333, 0.5, 0.3774], ["N", 0.0, 0.8333, 0.3774], ["N", 1.0, 0.3333, 0.3774], ["H", 0.3333, 1.0, 0.3548], ["H", 0.1667, 0.1667, 0.3548], ["H", 0.3333, 0.5, 0.3548], ["H", 0.5, 0.8333, 0.3548], ["H", 0.6667, 0.6667, 0.3548], ["H", 0.6667, 0.1667, 0.3548], ["H", 0.8333, 0.5, 0.3548], ["H", 0.0, 0.8333, 0.3548], ["H", 1.0, 0.3333, 0.3548], ["Ga", 0.0048, 0.4986, 0.0006], ["Ga", 0.168, 0.8365, 0.9994], ["Ga", 0.0069, 0.0025, 0.9996], ["Ga", 0.1732, 0.3327, 0.9978], ["Ga", 0.3336, 0.6633, 0.999], ["Ga", 0.3389, 0.166, 0.9987], ["Ga", 0.5044, 0.5043, 0.9993], ["Ga", 0.665, 0.831, 0.9994], ["Ga", 0.4992, 0.9953, 0.999], ["Ga", 0.6716, 0.3378, 0.9996], ["Ga", 0.8372, 0.6697, 0.0], ["Ga", 0.8357, 0.1668, 0.0074], ["N", 0.1691, 0.6685, 0.0135], ["N", 0.3368, 0.001, 0.0143], ["N", 0.1727, 0.1681, 0.0136], ["N", 0.3348, 0.4994, 0.0142], ["N", 0.4996, 0.8308, 0.0141], ["N", 0.5033, 0.3349, 0.0133], ["N", 0.6703, 0.6681, 0.0145], ["N", 0.8357, 0.9988, 0.0136], ["N", 0.6671, 0.1663, 0.0137], ["N", 0.8383, 0.5016, 0.0142], ["N", 0.0026, 0.8354, 0.0147], ["N", 0.0055, 0.3315, 0.0146], ["Ga", 0.1678, 0.6678, 0.057], ["Ga", 0.3335, 0.0003, 0.0572], ["Ga", 0.168, 0.1673, 0.0569], ["Ga", 0.3337, 0.5001, 0.0571], ["Ga", 0.4995, 0.8326, 0.0571], ["Ga", 0.4998, 0.3336, 0.0569], ["Ga", 0.667, 0.6664, 0.0574], ["Ga", 0.8336, 0.9977, 0.058], ["Ga", 0.6646, 0.1665, 0.058], ["Ga", 0.834, 0.5005, 0.0573], ["Ga", 0.0006, 0.8334, 0.0575], ["Ga", 0.003, 0.3349, 0.0583], ["N", 0.0, 0.5, 0.0717], ["N", 0.1667, 0.8333, 0.0717], ["N", 0.0, 0.0, 0.0717], ["N", 0.1667, 0.3333, 0.0717], ["N", 0.3333, 0.6667, 0.0717], ["N", 0.3333, 0.1667, 0.0717], ["N", 0.5, 0.5, 0.0717], ["N", 0.6667, 0.8333, 0.0717], ["N", 0.5, 0.0, 0.0717], ["N", 0.6667, 0.3333, 0.0717], ["N", 0.8333, 0.6667, 0.0717], ["N", 0.8333, 0.1667, 0.0717], ["Ga", 0.0, 0.5, 0.1151], ["Ga", 0.1667, 0.8333, 0.1151], ["Ga", 0.0, 0.0, 0.1151], ["Ga", 0.1667, 0.3333, 0.1151], ["Ga", 0.3333, 0.6667, 0.1151], ["Ga", 0.3333, 0.1667, 0.1151], ["Ga", 0.5, 0.5, 0.1151], ["Ga", 0.6667, 0.8333, 0.1151], ["Ga", 0.5, 0.0, 0.1151], ["Ga", 0.6667, 0.3333, 0.1151], ["Ga", 0.8333, 0.6667, 0.1151], ["Ga", 0.8333, 0.1667, 0.1151], ["N", 0.1667, 0.6667, 0.1293], ["N", 0.3333, 1.0, 0.1293], ["N", 0.1667, 0.1667, 0.1293], ["N", 0.3333, 0.5, 0.1293], ["N", 0.5, 0.8333, 0.1293], ["N", 0.5, 0.3333, 0.1293], ["N", 0.6667, 0.6667, 0.1293], ["N", 0.8333, 1.0, 0.1293], ["N", 0.6667, 0.1667, 0.1293], ["N", 0.8333, 0.5, 0.1293], ["N", 0.0, 0.8333, 0.1293], ["N", 1.0, 0.3333, 0.1293], ["Ga", 0.1667, 0.6667, 0.1727], ["Ga", 0.3333, 1.0, 0.1727], ["Ga", 0.1667, 0.1667, 0.1727], ["Ga", 0.3333, 0.5, 0.1727], ["Ga", 0.5, 0.8333, 0.1727], ["Ga", 0.5, 0.3333, 0.1727], ["Ga", 0.6667, 0.6667, 0.1727], ["Ga", 0.8333, 1.0, 0.1727], ["Ga", 0.6667, 0.1667, 0.1727], ["Ga", 0.8333, 0.5, 0.1727], ["Ga", 0.0, 0.8333, 0.1727], ["Ga", 1.0, 0.3333, 0.1727], ["N", 0.0, 0.5, 0.1868], ["N", 0.1667, 0.8333, 0.1868], ["N", 0.0, 0.0, 0.1868], ["N", 0.1667, 0.3333, 0.1868], ["N", 0.3333, 0.6667, 0.1868], ["N", 0.3333, 0.1667, 0.1868], ["N", 0.5, 0.5, 0.1868], ["N", 0.6667, 0.8333, 0.1868], ["N", 0.5, 0.0, 0.1868], ["N", 0.6667, 0.3333, 0.1868], ["N", 0.8333, 0.6667, 0.1868], ["N", 0.8333, 0.1667, 0.1868], ["Ga", 0.0, 0.5, 0.2302], ["Ga", 0.1667, 0.8333, 0.2302], ["Ga", 0.0, 0.0, 0.2302], ["Ga", 0.1667, 0.3333, 0.2302], ["Ga", 0.3333, 0.6667, 0.2302], ["Ga", 0.3333, 0.1667, 0.2302], ["Ga", 0.5, 0.5, 0.2302], ["Ga", 0.6667, 0.8333, 0.2302], ["Ga", 0.5, 0.0, 0.2302], ["Ga", 0.6667, 0.3333, 0.2302], ["Ga", 0.8333, 0.6667, 0.2302], ["Ga", 0.8333, 0.1667, 0.2302], ["N", 0.1667, 0.6667, 0.2444], ["N", 0.3333, 1.0, 0.2444], ["N", 0.1667, 0.1667, 0.2444], ["N", 0.3333, 0.5, 0.2444], ["N", 0.5, 0.8333, 0.2444], ["N", 0.5, 0.3333, 0.2444], ["N", 0.6667, 0.6667, 0.2444], ["N", 0.8333, 1.0, 0.2444], ["N", 0.6667, 0.1667, 0.2444], ["N", 0.8333, 0.5, 0.2444], ["N", 0.0, 0.8333, 0.2444], ["N", 1.0, 0.3333, 0.2444], ["H", 0.3333, 1.0, 0.267], ["H", 0.1667, 0.1667, 0.267], ["H", 0.3333, 0.5, 0.267], ["H", 0.5, 0.8333, 0.267], ["H", 0.6667, 0.6667, 0.267], ["H", 0.6667, 0.1667, 0.267], ["H", 0.8333, 0.5, 0.267], ["H", 0.0, 0.8333, 0.267], ["H", 1.0, 0.3333, 0.267], ["O", 0.332, 0.68, 0.6616], ["O", 0.4474, 0.3174, 0.7749], ["O", 0.8559, 0.1804, 0.6623], ["O", 0.9227, 0.4075, 0.7182], ["O", 0.8933, 0.5638, 0.7738], ["Sc", 0.6551, 0.6376, 0.689], ["O", 0.5081, 0.302, 0.8971], ["Y", 0.6675, 0.3947, 0.7598], ["O", 0.8518, 0.301, 0.8342], ["O", 0.6523, 0.223, 0.7276], ["O", 0.5149, 0.0122, 0.6656], ["O", 0.3767, 0.0315, 0.7165], ["O", 0.8579, 0.9916, 0.8947], ["Y", 0.2051, 0.365, 0.8687], ["O", 0.3686, 0.1685, 0.6603], ["O", 0.345, 0.8265, 0.8408], ["Y", 0.6589, 0.7983, 0.8687], ["Y", 0.3176, 0.8416, 0.6883], ["Y", 0.0511, 0.2472, 0.8036], ["O", 0.8519, 0.8282, 0.8458], ["O", 0.6643, 0.8019, 0.6628], ["O", 0.9389, 0.1622, 0.7182], ["O", 0.186, 0.3389, 0.9574], ["Y", 0.3137, 0.4072, 0.7461], ["O", 0.003, 0.3841, 0.7743], ["Y", 0.1969, 0.168, 0.6811], ["O", 0.7113, 0.2049, 0.8968], ["Y", 0.866, 0.518, 0.9364], ["Sc", 0.148, 0.4682, 0.9316], ["O", 0.3971, 0.5704, 0.7797], ["Sc", 0.2059, 0.85, 0.8183], ["O", 0.3586, 0.2867, 0.8367], ["O", 0.6815, 0.3469, 0.6646], ["O", 0.8092, 0.821, 0.7177], ["O", 0.5115, 0.1377, 0.8457], ["O", 0.6866, 0.345, 0.9589], ["Y", 0.4897, 0.9857, 0.752], ["Sc", 0.8484, 0.4983, 0.6888], ["O", 0.347, 0.165, 0.9568], ["O", 0.6526, 0.9583, 0.7307], ["O", 0.0138, 0.6993, 0.7158], ["Y", 0.2647, 0.0951, 0.748], ["O", 0.2064, 0.1668, 0.8973], ["Sc", 0.4822, 0.9559, 0.8713], ["Y", 0.8357, 0.8415, 0.9327], ["O", 0.1921, 0.4611, 0.7155], ["O", 0.8472, 0.5425, 0.8886], ["O", 0.3261, 0.4953, 0.9069], ["O", 0.9636, 0.8675, 0.7737], ["Y", 0.847, 0.6915, 0.8117], ["O", 0.0347, 0.337, 0.8971], ["O", 0.3282, 0.7678, 0.7321], ["Sc", 0.5273, 0.1832, 0.6884], ["Y", 0.4958, 0.4865, 0.8125], ["Sc", 0.3659, 0.6896, 0.8121], ["O", 0.6828, 0.6359, 0.7752], ["O", 0.1862, 0.677, 0.7915], ["Y", 0.3702, 0.3473, 0.9309], ["O", 0.9879, 0.9946, 0.6625], ["O", 0.1542, 0.8498, 0.6621], ["O", 0.1805, 0.9763, 0.8471], ["Sc", 0.8706, 0.7023, 0.7453], ["O", 0.5033, 0.5184, 0.9589], ["O", 0.3263, 0.6538, 0.9574], ["O", 0.1795, 0.3463, 0.6622], ["O", 0.0074, 0.4744, 0.9605], ["O", 0.4888, 0.5986, 0.717], ["O", 0.3218, 0.0055, 0.7862], ["O", 0.1699, 0.4608, 0.8273], ["O", 0.6564, 0.6882, 0.9071], ["Sc", 0.0115, 0.3408, 0.6871], ["O", 0.0264, 0.8643, 0.9031], ["Sc", 0.4452, 0.1834, 0.8084], ["Y", 0.553, 0.1701, 0.9307], ["O", 0.6614, 0.825, 0.9591], ["Sc", 0.5053, 0.6753, 0.9327], ["Sc", 0.0135, 0.5014, 0.812], ["O", 0.4951, 0.5072, 0.662], ["Y", 0.1112, 0.5915, 0.7447], ["O", 0.0907, 0.0044, 0.7172], ["Sc", 0.0322, 0.7048, 0.8808], ["Sc", 0.1672, 0.0084, 0.9346], ["Y", 0.5808, 0.7482, 0.7544], ["Sc", 0.3462, 0.148, 0.8718], ["O", 0.8549, 0.0972, 0.7793], ["O", 0.3424, 0.2731, 0.7164], ["O", 0.4934, 0.9902, 0.9587], ["Y", 0.6978, 0.0885, 0.8125], ["O", 0.1789, 0.8618, 0.9589], ["O", 0.7206, 0.5286, 0.7186], ["O", 0.8356, 0.6629, 0.6642], ["O", 0.8509, 0.677, 0.9594], ["O", 0.9968, 0.4894, 0.6625], ["Y", 0.3164, 0.8171, 0.9317], ["Sc", 0.3447, 0.5331, 0.6828], ["Sc", 0.8405, 0.2327, 0.7448], ["O", 0.0206, 0.1641, 0.8487], ["O", 0.1416, 0.1909, 0.7665], ["Sc", 0.9543, 0.0197, 0.7492], ["O", 0.017, 0.0044, 0.9589], ["O", 0.3642, 0.0033, 0.9012], ["Y", 0.7677, 0.9892, 0.689], ["O", 0.4853, 0.8189, 0.9007], ["O", 0.019, 0.6721, 0.8347], ["O", 0.5301, 0.8685, 0.789], ["O", 0.1238, 0.6441, 0.9097], ["O", 0.6779, 0.4673, 0.8235], ["Sc", 0.8627, 0.1688, 0.88], ["Y", 0.6993, 0.3551, 0.8641], ["Sc", 0.9967, 0.8388, 0.6865], ["O", 0.6124, 0.1885, 0.7847], ["O", 0.4923, 0.6473, 0.8384], ["O", 0.671, 0.9972, 0.8548], ["Sc", 0.0127, 0.9897, 0.8682]]}, "structure_after_r2scan": {"lattice_angstrom": [[9.567, 5.524, 0.0], [-9.567, 5.524, 0.0], [0.0, 0.0, 45.125]], "sites_fractional": [["Ga", 1.0, 0.5023, 0.6218], ["Ga", 0.1625, 0.8368, 0.6218], ["Ga", 0.993, 0.9988, 0.6215], ["Ga", 0.166, 0.3362, 0.6207], ["Ga", 0.3323, 0.6706, 0.6213], ["Ga", 0.3421, 0.1684, 0.6209], ["Ga", 0.4978, 0.4994, 0.6214], ["Ga", 0.6637, 0.8282, 0.6218], ["Ga", 0.5041, 0.0027, 0.6232], ["Ga", 0.669, 0.3377, 0.6228], ["Ga", 0.831, 0.6667, 0.6219], ["Ga", 0.8334, 0.1703, 0.6218], ["N", 0.165, 0.6705, 0.6078], ["N", 0.3351, 0.9983, 0.6078], ["N", 0.1682, 0.1667, 0.6091], ["N", 0.3321, 0.5028, 0.6073], ["N", 0.5008, 0.8358, 0.6079], ["N", 0.5034, 0.3368, 0.6071], ["N", 0.6654, 0.6645, 0.6071], ["N", 0.8287, 0.0002, 0.6076], ["N", 0.6664, 0.1699, 0.6081], ["N", 0.8339, 0.5025, 0.6077], ["N", 0.996, 0.8341, 0.6074], ["N", 0.0003, 0.3356, 0.6071], ["Ga", 0.1663, 0.6671, 0.5645], ["Ga", 0.3339, 0.9993, 0.5645], ["Ga", 0.1669, 0.1665, 0.5648], ["Ga", 0.3335, 0.5007, 0.5642], ["Ga", 0.5004, 0.8342, 0.5646], ["Ga", 0.5012, 0.3343, 0.5642], ["Ga", 0.6668, 0.6664, 0.5642], ["Ga", 0.8324, 0.0, 0.5644], ["Ga", 0.6663, 0.1671, 0.5647], ["Ga", 0.8331, 0.5002, 0.5645], ["Ga", 0.9992, 0.833, 0.5643], ["Ga", 0.9998, 0.3337, 0.5641], ["N", 0.0, 0.5, 0.55], ["N", 0.1667, 0.8333, 0.55], ["N", 0.0, 0.0, 0.55], ["N", 0.1667, 0.3333, 0.55], ["N", 0.3333, 0.6667, 0.55], ["N", 0.3333, 0.1667, 0.55], ["N", 0.5, 0.5, 0.55], ["N", 0.6667, 0.8333, 0.55], ["N", 0.5, 0.0, 0.55], ["N", 0.6667, 0.3333, 0.55], ["N", 0.8333, 0.6667, 0.55], ["N", 0.8333, 0.1667, 0.55], ["Ga", 0.0, 0.5, 0.5067], ["Ga", 0.1667, 0.8333, 0.5067], ["Ga", 0.0, 0.0, 0.5067], ["Ga", 0.1667, 0.3333, 0.5067], ["Ga", 0.3333, 0.6667, 0.5067], ["Ga", 0.3333, 0.1667, 0.5067], ["Ga", 0.5, 0.5, 0.5067], ["Ga", 0.6667, 0.8333, 0.5067], ["Ga", 0.5, 0.0, 0.5067], ["Ga", 0.6667, 0.3333, 0.5067], ["Ga", 0.8333, 0.6667, 0.5067], ["Ga", 0.8333, 0.1667, 0.5067], ["N", 0.1667, 0.6667, 0.4925], ["N", 0.3333, 1.0, 0.4925], ["N", 0.1667, 0.1667, 0.4925], ["N", 0.3333, 0.5, 0.4925], ["N", 0.5, 0.8333, 0.4925], ["N", 0.5, 0.3333, 0.4925], ["N", 0.6667, 0.6667, 0.4925], ["N", 0.8333, 1.0, 0.4925], ["N", 0.6667, 0.1667, 0.4925], ["N", 0.8333, 0.5, 0.4925], ["N", 0.0, 0.8333, 0.4925], ["N", 1.0, 0.3333, 0.4925], ["Ga", 0.1667, 0.6667, 0.4491], ["Ga", 0.3333, 1.0, 0.4491], ["Ga", 0.1667, 0.1667, 0.4491], ["Ga", 0.3333, 0.5, 0.4491], ["Ga", 0.5, 0.8333, 0.4491], ["Ga", 0.5, 0.3333, 0.4491], ["Ga", 0.6667, 0.6667, 0.4491], ["Ga", 0.8333, 1.0, 0.4491], ["Ga", 0.6667, 0.1667, 0.4491], ["Ga", 0.8333, 0.5, 0.4491], ["Ga", 0.0, 0.8333, 0.4491], ["Ga", 1.0, 0.3333, 0.4491], ["N", 0.0, 0.5, 0.4349], ["N", 0.1667, 0.8333, 0.4349], ["N", 0.0, 0.0, 0.4349], ["N", 0.1667, 0.3333, 0.4349], ["N", 0.3333, 0.6667, 0.4349], ["N", 0.3333, 0.1667, 0.4349], ["N", 0.5, 0.5, 0.4349], ["N", 0.6667, 0.8333, 0.4349], ["N", 0.5, 0.0, 0.4349], ["N", 0.6667, 0.3333, 0.4349], ["N", 0.8333, 0.6667, 0.4349], ["N", 0.8333, 0.1667, 0.4349], ["Ga", 0.0, 0.5, 0.3916], ["Ga", 0.1667, 0.8333, 0.3916], ["Ga", 0.0, 0.0, 0.3916], ["Ga", 0.1667, 0.3333, 0.3916], ["Ga", 0.3333, 0.6667, 0.3916], ["Ga", 0.3333, 0.1667, 0.3916], ["Ga", 0.5, 0.5, 0.3916], ["Ga", 0.6667, 0.8333, 0.3916], ["Ga", 0.5, 0.0, 0.3916], ["Ga", 0.6667, 0.3333, 0.3916], ["Ga", 0.8333, 0.6667, 0.3916], ["Ga", 0.8333, 0.1667, 0.3916], ["N", 0.1667, 0.6667, 0.3774], ["N", 0.3333, 1.0, 0.3774], ["N", 0.1667, 0.1667, 0.3774], ["N", 0.3333, 0.5, 0.3774], ["N", 0.5, 0.8333, 0.3774], ["N", 0.5, 0.3333, 0.3774], ["N", 0.6667, 0.6667, 0.3774], ["N", 0.8333, 1.0, 0.3774], ["N", 0.6667, 0.1667, 0.3774], ["N", 0.8333, 0.5, 0.3774], ["N", 0.0, 0.8333, 0.3774], ["N", 1.0, 0.3333, 0.3774], ["H", 0.3333, 1.0, 0.3548], ["H", 0.1667, 0.1667, 0.3548], ["H", 0.3333, 0.5, 0.3548], ["H", 0.5, 0.8333, 0.3548], ["H", 0.6667, 0.6667, 0.3548], ["H", 0.6667, 0.1667, 0.3548], ["H", 0.8333, 0.5, 0.3548], ["H", 0.0, 0.8333, 0.3548], ["H", 1.0, 0.3333, 0.3548], ["Ga", 0.0022, 0.4968, 0.0008], ["Ga", 0.1657, 0.8352, 0.9997], ["Ga", 0.0035, 0.0003, 0.9995], ["Ga", 0.1707, 0.3313, 0.9981], ["Ga", 0.3308, 0.6617, 0.9991], ["Ga", 0.3358, 0.1643, 0.9988], ["Ga", 0.5014, 0.5023, 0.9993], ["Ga", 0.6619, 0.8288, 0.9994], ["Ga", 0.496, 0.9932, 0.999], ["Ga", 0.6687, 0.3353, 0.9995], ["Ga", 0.8348, 0.6672, 0.0002], ["Ga", 0.834, 0.1659, 0.0072], ["N", 0.1668, 0.6672, 0.0136], ["N", 0.3345, 0.9999, 0.0144], ["N", 0.1698, 0.166, 0.0136], ["N", 0.3326, 0.4983, 0.0143], ["N", 0.4971, 0.8291, 0.0141], ["N", 0.501, 0.3333, 0.0133], ["N", 0.6681, 0.6662, 0.0145], ["N", 0.833, 0.9972, 0.0136], ["N", 0.6649, 0.1643, 0.0137], ["N", 0.8357, 0.4993, 0.0142], ["N", 0.0001, 0.8337, 0.0147], ["N", 0.0037, 0.3303, 0.0148], ["Ga", 0.1675, 0.6677, 0.057], ["Ga", 0.3332, 0.0003, 0.0572], ["Ga", 0.1677, 0.1671, 0.0568], ["Ga", 0.3335, 0.5001, 0.0571], ["Ga", 0.4991, 0.8324, 0.0571], ["Ga", 0.4995, 0.3334, 0.0568], ["Ga", 0.6666, 0.6661, 0.0573], ["Ga", 0.8333, 0.9975, 0.0578], ["Ga", 0.6643, 0.1662, 0.0578], ["Ga", 0.8336, 0.5004, 0.0573], ["Ga", 0.0002, 0.8331, 0.0574], ["Ga", 0.0028, 0.3347, 0.0582], ["N", 0.0, 0.5, 0.0717], ["N", 0.1667, 0.8333, 0.0717], ["N", 0.0, 0.0, 0.0717], ["N", 0.1667, 0.3333, 0.0717], ["N", 0.3333, 0.6667, 0.0717], ["N", 0.3333, 0.1667, 0.0717], ["N", 0.5, 0.5, 0.0717], ["N", 0.6667, 0.8333, 0.0717], ["N", 0.5, 0.0, 0.0717], ["N", 0.6667, 0.3333, 0.0717], ["N", 0.8333, 0.6667, 0.0717], ["N", 0.8333, 0.1667, 0.0717], ["Ga", 0.0, 0.5, 0.1151], ["Ga", 0.1667, 0.8333, 0.1151], ["Ga", 0.0, 0.0, 0.1151], ["Ga", 0.1667, 0.3333, 0.1151], ["Ga", 0.3333, 0.6667, 0.1151], ["Ga", 0.3333, 0.1667, 0.1151], ["Ga", 0.5, 0.5, 0.1151], ["Ga", 0.6667, 0.8333, 0.1151], ["Ga", 0.5, 0.0, 0.1151], ["Ga", 0.6667, 0.3333, 0.1151], ["Ga", 0.8333, 0.6667, 0.1151], ["Ga", 0.8333, 0.1667, 0.1151], ["N", 0.1667, 0.6667, 0.1293], ["N", 0.3333, 1.0, 0.1293], ["N", 0.1667, 0.1667, 0.1293], ["N", 0.3333, 0.5, 0.1293], ["N", 0.5, 0.8333, 0.1293], ["N", 0.5, 0.3333, 0.1293], ["N", 0.6667, 0.6667, 0.1293], ["N", 0.8333, 1.0, 0.1293], ["N", 0.6667, 0.1667, 0.1293], ["N", 0.8333, 0.5, 0.1293], ["N", 0.0, 0.8333, 0.1293], ["N", 1.0, 0.3333, 0.1293], ["Ga", 0.1667, 0.6667, 0.1727], ["Ga", 0.3333, 1.0, 0.1727], ["Ga", 0.1667, 0.1667, 0.1727], ["Ga", 0.3333, 0.5, 0.1727], ["Ga", 0.5, 0.8333, 0.1727], ["Ga", 0.5, 0.3333, 0.1727], ["Ga", 0.6667, 0.6667, 0.1727], ["Ga", 0.8333, 1.0, 0.1727], ["Ga", 0.6667, 0.1667, 0.1727], ["Ga", 0.8333, 0.5, 0.1727], ["Ga", 0.0, 0.8333, 0.1727], ["Ga", 1.0, 0.3333, 0.1727], ["N", 0.0, 0.5, 0.1868], ["N", 0.1667, 0.8333, 0.1868], ["N", 0.0, 0.0, 0.1868], ["N", 0.1667, 0.3333, 0.1868], ["N", 0.3333, 0.6667, 0.1868], ["N", 0.3333, 0.1667, 0.1868], ["N", 0.5, 0.5, 0.1868], ["N", 0.6667, 0.8333, 0.1868], ["N", 0.5, 0.0, 0.1868], ["N", 0.6667, 0.3333, 0.1868], ["N", 0.8333, 0.6667, 0.1868], ["N", 0.8333, 0.1667, 0.1868], ["Ga", 0.0, 0.5, 0.2302], ["Ga", 0.1667, 0.8333, 0.2302], ["Ga", 0.0, 0.0, 0.2302], ["Ga", 0.1667, 0.3333, 0.2302], ["Ga", 0.3333, 0.6667, 0.2302], ["Ga", 0.3333, 0.1667, 0.2302], ["Ga", 0.5, 0.5, 0.2302], ["Ga", 0.6667, 0.8333, 0.2302], ["Ga", 0.5, 0.0, 0.2302], ["Ga", 0.6667, 0.3333, 0.2302], ["Ga", 0.8333, 0.6667, 0.2302], ["Ga", 0.8333, 0.1667, 0.2302], ["N", 0.1667, 0.6667, 0.2444], ["N", 0.3333, 1.0, 0.2444], ["N", 0.1667, 0.1667, 0.2444], ["N", 0.3333, 0.5, 0.2444], ["N", 0.5, 0.8333, 0.2444], ["N", 0.5, 0.3333, 0.2444], ["N", 0.6667, 0.6667, 0.2444], ["N", 0.8333, 1.0, 0.2444], ["N", 0.6667, 0.1667, 0.2444], ["N", 0.8333, 0.5, 0.2444], ["N", 0.0, 0.8333, 0.2444], ["N", 1.0, 0.3333, 0.2444], ["H", 0.3333, 1.0, 0.267], ["H", 0.1667, 0.1667, 0.267], ["H", 0.3333, 0.5, 0.267], ["H", 0.5, 0.8333, 0.267], ["H", 0.6667, 0.6667, 0.267], ["H", 0.6667, 0.1667, 0.267], ["H", 0.8333, 0.5, 0.267], ["H", 0.0, 0.8333, 0.267], ["H", 1.0, 0.3333, 0.267], ["O", 0.3262, 0.6769, 0.6622], ["O", 0.4248, 0.3056, 0.7755], ["O", 0.8443, 0.1786, 0.6623], ["O", 0.9072, 0.4079, 0.7177], ["O", 0.8774, 0.5519, 0.7738], ["Sc", 0.6426, 0.639, 0.6883], ["O", 0.4982, 0.294, 0.8974], ["Y", 0.6448, 0.3882, 0.7595], ["O", 0.8466, 0.2907, 0.8288], ["O", 0.6421, 0.2189, 0.728], ["O", 0.5141, 0.0106, 0.6653], ["O", 0.3674, 0.0449, 0.7157], ["O", 0.8436, 0.9788, 0.8958], ["Y", 0.1935, 0.3562, 0.8687], ["O", 0.3666, 0.1735, 0.6614], ["O", 0.3332, 0.8222, 0.8409], ["Y", 0.6463, 0.7888, 0.8686], ["Y", 0.3149, 0.843, 0.6879], ["Y", 0.0117, 0.2288, 0.8067], ["O", 0.8407, 0.8153, 0.8471], ["O", 0.6618, 0.8055, 0.6621], ["O", 0.9247, 0.1616, 0.7189], ["O", 0.1798, 0.3344, 0.9577], ["Y", 0.2345, 0.3922, 0.7506], ["O", 0.0184, 0.3853, 0.7713], ["Y", 0.1879, 0.1647, 0.6816], ["O", 0.6972, 0.1953, 0.8959], ["Y", 0.8599, 0.5106, 0.9361], ["Sc", 0.1383, 0.4595, 0.9316], ["O", 0.3784, 0.5661, 0.7787], ["Sc", 0.1917, 0.8425, 0.8182], ["O", 0.3449, 0.2798, 0.8383], ["O", 0.6765, 0.3469, 0.6639], ["O", 0.794, 0.8196, 0.7185], ["O", 0.4998, 0.1299, 0.8456], ["O", 0.681, 0.3368, 0.9589], ["Y", 0.4726, 0.9853, 0.7515], ["Sc", 0.8378, 0.5017, 0.6885], ["O", 0.3403, 0.1611, 0.9569], ["O", 0.6196, 0.9416, 0.7286], ["O", 0.9889, 0.6947, 0.7159], ["Y", 0.2561, 0.1084, 0.7484], ["O", 0.197, 0.158, 0.8984], ["Sc", 0.4729, 0.9497, 0.8716], ["Y", 0.8254, 0.8302, 0.9327], ["O", 0.1736, 0.4771, 0.7144], ["O", 0.8355, 0.5327, 0.8886], ["O", 0.3154, 0.4881, 0.907], ["O", 0.9274, 0.8524, 0.7749], ["Y", 0.8278, 0.6776, 0.8119], ["O", 0.0222, 0.3269, 0.8979], ["O", 0.3029, 0.7764, 0.7326], ["Sc", 0.5283, 0.1807, 0.6874], ["Y", 0.4752, 0.4778, 0.8111], ["Sc", 0.3558, 0.6891, 0.8113], ["O", 0.6598, 0.6161, 0.7747], ["O", 0.1734, 0.6734, 0.7916], ["Y", 0.363, 0.3421, 0.9305], ["O", 0.9826, 0.9953, 0.6626], ["O", 0.149, 0.8509, 0.6629], ["O", 0.1677, 0.9655, 0.8486], ["Sc", 0.8436, 0.6931, 0.7453], ["O", 0.4945, 0.5123, 0.9591], ["O", 0.3185, 0.6497, 0.9577], ["O", 0.1663, 0.3408, 0.6626], ["O", 0.9999, 0.4676, 0.9609], ["O", 0.4822, 0.6136, 0.7149], ["O", 0.2988, 0.0, 0.7864], ["O", 0.1537, 0.4477, 0.8275], ["O", 0.644, 0.6785, 0.9071], ["Sc", 0.9984, 0.3423, 0.6864], ["O", 0.0152, 0.8546, 0.9038], ["Sc", 0.4244, 0.1758, 0.8088], ["Y", 0.5435, 0.1628, 0.9308], ["O", 0.6535, 0.8188, 0.9593], ["Sc", 0.4957, 0.67, 0.9329], ["Sc", 0.0052, 0.4971, 0.8106], ["O", 0.4852, 0.5043, 0.6619], ["Y", 0.0915, 0.5989, 0.7438], ["O", 0.0769, 0.0022, 0.7186], ["Sc", 0.019, 0.6959, 0.8804], ["Sc", 0.1584, 0.0028, 0.9346], ["Y", 0.5625, 0.7399, 0.7536], ["Sc", 0.3336, 0.1385, 0.8722], ["O", 0.8261, 0.0918, 0.7785], ["O", 0.2952, 0.2894, 0.7189], ["O", 0.4845, 0.9835, 0.9589], ["Y", 0.6682, 0.0784, 0.8122], ["O", 0.1722, 0.8576, 0.9592], ["O", 0.7012, 0.5227, 0.7179], ["O", 0.828, 0.665, 0.664], ["O", 0.8436, 0.6679, 0.9596], ["O", 0.9877, 0.4917, 0.6623], ["Y", 0.3053, 0.8096, 0.9315], ["Sc", 0.3323, 0.5245, 0.6843], ["Sc", 0.8336, 0.2383, 0.745], ["O", 0.0065, 0.1532, 0.8513], ["O", 0.1108, 0.1718, 0.7703], ["Sc", 0.935, 0.0104, 0.7498], ["O", 0.0072, 0.9967, 0.9589], ["O", 0.3545, 0.9964, 0.9016], ["Y", 0.7496, 0.9878, 0.6894], ["O", 0.4746, 0.8113, 0.9009], ["O", 0.004, 0.6611, 0.8344], ["O", 0.5107, 0.864, 0.7885], ["O", 0.1104, 0.6364, 0.91], ["O", 0.6571, 0.4591, 0.8244], ["Sc", 0.8498, 0.1541, 0.8812], ["Y", 0.6804, 0.349, 0.8646], ["Sc", 0.9874, 0.8395, 0.687], ["O", 0.5884, 0.1839, 0.7848], ["O", 0.4821, 0.6445, 0.8371], ["O", 0.6619, 0.9902, 0.8547], ["Sc", 0.9999, 0.9773, 0.8689]]}, "definitions": "The barrier for holes is the channel's valence edge less the insulator's, and that for electrons is the insulator's conduction edge less the channel's. By our own rule, the glass's valence edge passes over one filled level for every 20 anions, which in oxides usually puts it 0.2 to 0.7 eV under the highest, and with nitrogen can put it further. Its conduction edge passes over up to as many empty levels that are spread over fewer than ten atoms.", "run_times": ["r²SCAN and HSE06 on the channel's crystal (4 atoms): 11 s on 16 vCPUs (Intel Xeon).", "melt, quench and vibrations of the glass with PET-MAD, 6 runs (100 atoms): 1,968 to 2,043 s each on 4 vCPUs (AMD EPYC).", "r²SCAN relaxation of the glass in the DFT code, 6 runs (100 atoms): 74 to 296 s each on 16 vCPUs (AMD EPYC).", "levels of the glass in the DFT code, once with HSE06 and twice with dielectric-dependent PBE0, 6 runs (100 atoms): 212 to 437 s each on 16 vCPUs (AMD EPYC, Intel Xeon).", "melt and quench of the insulator on the channel with PET-MAD, 10 runs (282 atoms): 798 to 1,576 s each on 16 vCPUs (AMD EPYC, Intel Xeon).", "r²SCAN relaxation of the stack in the DFT code, 10 runs (372 atoms): 363 to 992 s each on 16 vCPUs (AMD EPYC, Intel Xeon)."]}